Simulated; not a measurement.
{"formula": "Ni14RhGe", "space_group": "Amm2", "property": "Bader charges", "method": {"name": "r²SCAN, with Bader's analysis of the density", "program": "our DFT code", "known_error": "In our tests on over 100 crystals, our DFT code's and VASP's mean charges of an element differed by 0.01 e in the median, and by about 0.3 e at most, in perchlorates, where our DFT code's match a calculation with all the electrons."}, "notes": ["Sites are numbered by element in the order of the structure's list, and are given only where an element's atoms differ by 0.05 e or more.", "A Bader charge is not an oxidation state: in a salt it's usually smaller, and in an alloy it also counts how the atoms share the space.", "Our own script averages the atoms' charges, and gives any maximum of the density on a bond between two like atoms of a non-metal or metalloid to those atoms.", "Electrons between the atoms, as in an electride, count as an atom's unless the density has a maximum there.", "The remaining notes are on the crystal's structure and ground state.", "r²SCAN can give a metal moments that are too large, or that the real one lacks, and can choose the wrong order."], "values": {"mean_charges_e": {"Ni": 0.01, "Rh": -0.41, "Ge": 0.25}, "charges_of_unlike_sites_e": {"Ni1": 0.02, "Ni2": -0.03, "Ni3": 0.04, "Ni4": 0.01, "Ni5": -0.01, "Ni6": 0.0, "Ni7": 0.02}, "mean_basin_volumes_Å3": {"Ni": 10.7, "Rh": 14.1, "Ge": 12.0}}, "structure": {"cell": {"a": 8.157, "b": 4.959, "c": 8.673}, "sites": [["Ni", "2a", 0, 0, 0], ["Ni", "2a", 0, 0, 0.4996], ["Ni", "4c", 0.2438, 0, 0.664], ["Ni", "4c", 0.2482, 0, 0.1655], ["Ni", "4d", 0, 0.2495, 0.2491], ["Ni", "4e", 0.5, 0.2486, 0.5792], ["Ni", "8f", 0.244, 0.2487, 0.4165], ["Rh", "2b", 0.5, 0, 0.828], ["Ge", "2b", 0.5, 0, 0.3296]], "relaxed_in": "r²SCAN", "starting_structure": "a calculated one from the Alexandria database"}, "ground_state": {"method": "r²SCAN", "program": "our DFT code", "energy_above_hull_meV_per_atom": 52, "magnetic_order": "ferromagnetic"}, "run_times": {"this_property": ["Our DFT code, r²SCAN single point with Bader charges (16 atoms, 1,296 k-points, spin-polarised): 3.5 min on 16 vCPUs (AMD EPYC)."]}}